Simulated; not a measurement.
{"formula": "SrLa2MgCo", "space_group": "P4/mmm", "property": "Bader charges", "method": {"name": "r²SCAN, with Bader's analysis of an all-electron density by linearised augmented plane waves (LAPW), on the structure that was relaxed by PAW", "program": "The DFT code, after a first analysis in the DFT code", "known_error": "LAPW is used since a first analysis by PAW showed a very flat density between the atoms. There a small change of the density can create, remove or multiply the electrons outside the atoms, and the DFT code warns that even a small error or strain can change an atom's charge by over 1 e. We give no figure for LAPW's own error, and these values are for one functional, one volume and one k-mesh, and for its default basis. A larger basis can still change or remove a faint maximum."}, "notes": ["A Bader charge is not an oxidation state: in a salt it's usually smaller, and in an alloy it also counts how the atoms share the space.", "Our own script averages the atoms' charges, and gives any maximum of the density on a bond between two like atoms of a non-metal or metalloid to those atoms.", "Electrons between the atoms, as in an electride, count as an atom's unless the density has a maximum there.", "The remaining notes are on the crystal's structure and ground state.", "r²SCAN puts the magnetic metals Cr, Fe and Co too low in energy beside many of their compounds, so one that has been made can seem unstable, most of all where that element is among its competing phases."], "structure": {"cell": {"a": 5.364, "c": 5.463}, "sites": [["Sr", "1a", 0, 0, 0], ["La", "2e", 0, 0.5, 0.5], ["Mg", "1c", 0.5, 0.5, 0], ["Co", "1d", 0.5, 0.5, 0.5]], "relaxed_in": "r²SCAN", "starting_structure": "a calculated one from the Alexandria database"}, "values": {"mean_charges_e": {"Sr": 0.93, "La": 0.54, "Mg": 0.68, "Co": -2.6}, "mean_basin_volumes_Å3": {"Sr": 27.4, "La": 34.2, "Mg": 20.5, "Co": 39.7}, "electrons_outside_the_atoms_per_formula_unit": 0.09}, "ground_state": {"method": "r²SCAN", "program": "dft", "energy_above_hull_meV_per_atom": 109, "magnetic_order": "none"}, "notes_on_the_results": {"notes": ["The density has maxima away from the nuclei, whose 0.09 electrons per formula unit belong to no atom.", "The cell's one such maximum is faint: on the way to a nearby nucleus the density falls by only 0.09%. The charges of a formula unit's atoms add up to the electrons outside the atoms, and so depend on it too.", "No other run in this record confirms LAPW's figures."]}, "run_times": {"this_property": ["r²SCAN single point with Bader charges (5 atoms, 588 k-points): 22 s on 4 vCPUs (AMD EPYC).", "r²SCAN all-electron LAPW single point with Bader charges (5 atoms, 588 k-points): 55 s on 4 vCPUs (Intel Xeon).", "Together these used 5.1 vCPU-minutes."]}}